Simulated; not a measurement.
{"formula": "Ti4CuSi4", "space_group": "C2/m", "property": "optical response and colour of a metal", "method": {"name": "r²SCAN", "program": "dft", "known_error": "In our tests on 21 metals, its reflectance near 633 nm missed the measured one by 4 percentage points in the median, but by 19 to 28 in copper, TiN and AuAl₂, and in an earlier test by 38 in VN."}, "notes": ["The spectrum is that of independent particles, without local fields or spin–orbit coupling. The free electrons' damping isn't calculated, but taken as 0.1 eV. The transitions between bands are smeared by 0.1 eV, and their lifetimes, which would smooth peaks and dips, are left out.", "A reflectance is a flat surface's at normal incidence, and the colour is that of its mirror reflection in daylight. They and ε are means over polarisations. The film is free-standing and has that mean ε, and the sunlight is AM1.5G. The sphere is far smaller than the wavelength, and a value for a range is a mean over photon energy.", "The lowest plasmon is taken as the first energy at which ε₁ rises through zero with an ε₂ under 2, or under 5 if that zero is sharp. The strongest peak of energy loss can lie far higher. Over 8 eV ε₁ often grazes zero, so the plasmon can be many eV wide, and another zero could have counted. Its energy hasn't been tested against measurement."], "structure": {"cell": {"a": 9.222, "b": 3.618, "c": 8.318, "beta": 110.16}, "sites": [["Ti", "4i", 0.1019, 0, 0.3789], ["Ti", "4i", 0.2448, 0, 0.8409], ["Cu", "2a", 0, 0, 0], ["Si", "4i", 0.3786, 0, 0.388], ["Si", "4i", 0.4606, 0, 0.15]], "relaxed_in": "r²SCAN", "starting_structure": "a guess, made by putting other elements into another crystal's structure, and relaxing or resizing it with learned potentials"}, "values": {"unscreened_plasma_energy_of_free_electrons_eV": 2.85, "least_unscreened_plasma_energy_over_polarisations_eV": 2.65, "polarisation_of_plasmon_and_onset": "in the direction in which the crystal conducts best", "lowest_plasmon_eV": 18.44, "interband_onset_eV": null, "reflectance_percent": {"450 nm": 43, "550 nm": 48, "633 nm": 52, "650 nm": 52}, "permittivity_at_633_nm": {"ε1": 1.6, "ε2": 20}, "interband_ε2": {"0.5 eV": 43, "0.75 eV": 45, "1 eV": 38, "1.25 eV": 31, "1.5 eV": 25, "2 eV": 19, "3 eV": 12, "5 eV": 12}, "colour_CIELAB": {"L*": 75, "a*": 0, "b*": 5, "C*": 5}, "sunlight_absorbed_by_an_opaque_piece_percent": 46, "daylight_through_a_10_nm_film_percent": 27, "width_of_hyperbolic_range_eV": 0.0, "absorption_of_a_small_sphere_in_water_um2_per_um3": {"400 to 700 nm": 15, "700 to 1350 nm": 5.1}, "mean_interband_ε2_from_800_to_2500_nm": 37}, "ground_state": {"method": "r²SCAN", "program": "dft", "energy_above_hull_meV_per_atom": 12, "magnetic_order": "none"}, "notes_on_the_results": {"notes": ["The free electrons' plasma energy is 2.85 eV (3.0 at 21° from a, 2.9 at 41° from c and 2.7 along b). The plasmon is given for light polarised in the direction in which the crystal conducts best. That polarisation's ε₁ first rises through zero at 0.41 eV, but with an ε₂ of 44 that is too damped to count as a plasmon. The lowest zero that is sharp, or has little loss, is the plasmon at 18.44 eV.", "For light polarised in the direction in which the crystal conducts best, the ε₂ of the transitions between bands is already over 1 at 0.3 eV, the lowest energy that is looked at, so no onset is given. A clear window, in which it stays under 1 just above the plasmon, is looked for only where the plasmon lies under 5 eV.", "The absorption of a small sphere of it in water has no strong, clear peak between 0.5 and 5 eV, but rises to 37 μm² per μm³ by 5 eV. The sphere's plasmon needs ε₁ near −3.5 and a small ε₂.", "From 5.50 eV to 6.28 eV, ε₁ is negative for one polarisation and positive for another, and that is the widest of several such stretches. But to count as hyperbolic it has to be larger in size than ε₂ in both, and no such range is 0.05 eV wide. Within that stretch it comes nearest at 6.17 eV, where ε is −0.96 + 12i along b and 1.1 + 12i at 19° from c."]}, "run_times": {"this_property": ["r²SCAN single point with independent-particle optics (9 atoms, 480 k-points, 240-point k-mesh for the optics, 103 bands, k·p interpolation between the k-points): 66 s on 4 vCPUs (AMD EPYC)."]}}